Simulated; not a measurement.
{"formula": "Rb3Nd(BO3)2", "space_group": "P-3m1", "property": "effective masses", "method": {"name": "r²SCAN without spin–orbit coupling or phonons, as the bare bands' conductivity masses, averaged over each edge's carriers at 300 K", "program": "Our DFT code and BoltzTraP2 26.3.1", "known_error": "We have no test with 4f electrons in the core, and in our tests against HSE06 with spin–orbit coupling, r²SCAN's mean masses were 8% off for the electrons of 12 semiconductors and 13% off for the holes of nine, which were mostly too light."}, "notes": ["A carrier's mass is the harmonic mean over directions.", "The distance to the next band is the least at one k-point, among the states within 0.1 eV of the edge.", "Real 4f levels, which are left out, can lie within the gap, and then take the place of a band edge.", "Values are capped at 50 mₑ. A heavier mass is only rough, and the interpolation's noise can make it far too light.", "The remaining notes are on the crystal's structure and ground state.", "Nd is calculated as trivalent, with its 4f electrons held in the core, so their moment and levels are left out. Its PAW file is pslibrary's, regenerated with an added f projector that was set by agreement with VASP.", "The gap in r²SCAN is usually too narrow, but the 4f levels that are left out, above all Pr's and Tb's, can really lie inside a wide gap, and make the real one narrower still."], "structure": {"cell": {"a": 5.719, "c": 7.144}, "sites": [["Rb", "1a", 0, 0, 0], ["Rb", "2d", "1/3", "2/3", 0.2462], ["Nd", "1b", 0, 0, 0.5], ["B", "2d", "1/3", "2/3", 0.6987], ["O", "6i", 0.1933, 0.8067, 0.6984]], "relaxed_in": "r²SCAN", "starting_structure": "a calculated one from the Alexandria database"}, "values": {"electron_mass_mₑ": 0.55, "electron_masses_by_direction_mₑ": {"in the ab plane": 0.66, "along c": 0.41}, "electron_density_of_states_mass_mₑ": 0.55, "effective_density_of_conduction_states_at_300_K_per_cm3": 1e+19, "conduction_bottom_at": "Γ", "distance_to_the_next_conduction_band_eV": 1.66, "hole_mass_mₑ": 2.6, "hole_masses_by_direction_mₑ": {"in the ab plane": 1.8, "along c": "over 50"}, "hole_density_of_states_mass_mₑ": 4.2, "effective_density_of_valence_states_at_300_K_per_cm3": 2.2e+20, "valence_top_at": "Γ", "distance_to_the_next_valence_band_eV": 0.16}, "ground_state": {"method": "r²SCAN", "program": "our DFT code", "energy_above_hull_meV_per_atom": 0, "magnetic_order_without_4f_moments": "none"}, "notes_on_the_results": {"notes": ["Holes, whose edge lies at Γ: 1.76 mₑ in the ab plane and 320 along c, with a harmonic mean of 2.63. Their density-of-states mass, with all bands and valleys, is 4.24 mₑ. At the edge's own wavevector, the next band lies 0.18 eV lower. Among the states within 0.1 eV of the edge, that vertical distance falls to about 0.16 eV."]}, "run_times": {"this_property": ["Our DFT code, r²SCAN single point with band energies, 2 runs (12 atoms, 4×4×4 k-mesh): 9 s (bands at 3 k-points) and 10 s (bands at 38 k-points) on 4 vCPUs (Intel Xeon).", "Our DFT code, r²SCAN single point with band energies, 4 runs (12 atoms, 4×4×4 k-mesh): from 8 s to 18 s (both of those: bands at 320 k-points) on 16 vCPUs (Intel Xeon), summing to 48 s.", "BoltzTraP2, band interpolation and Boltzmann transport (12 atoms, 3 bands, 227 irreducible k-points): 11 s on 4 vCPUs (AMD EPYC).", "Together these used 15 vCPU-minutes."]}}